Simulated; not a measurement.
{"formula": "Na2BeS2", "space_group": "Ibam", "property": "spin–orbit splittings at the band edges", "method": {"name": "r²SCAN with spin–orbit coupling", "program": "dft", "known_error": "In our tests on 11 semiconductors with no atom heavier than tellurium, r²SCAN's split-off energies were typically 5% under the measured ones (in Carrier and Wei, arXiv:cond-mat/0403409), while its gaps are usually too narrow, and its spin splittings have had only one test against measurement (Sakano et al., arXiv:1205.3005)."}, "notes": ["The bands, and so the gap, were made self-consistent with spin–orbit coupling, with no atom moved.", "The crystal has an inversion, which with time reversal keeps every level twofold, so no band's spins are split.", "Coordinates of k are in the reciprocal axes of the conventional cell.", "The remaining notes are on the crystal's structure and ground state.", "The gap in r²SCAN is typically 20 to 30% too narrow, by our tests."], "values": {"r²SCAN_gap_without_the_coupling_eV": 4.25, "r²SCAN_gap_with_the_coupling_eV": 4.25, "valence_top_at": "near k = (0.58, 0.08, 0)", "conduction_bottom_at": "Γ", "valence_spin_splitting_meV": 0, "valence_spin_splitting_coefficient_α_eV_Å": 0, "conduction_spin_splitting_meV": 0, "conduction_spin_splitting_coefficient_α_eV_Å": 0}, "structure": {"cell": {"a": 5.966, "b": 11.165, "c": 5.499}, "sites": [["Na", "8j", 0.1674, 0.3555, 0], ["Be", "4a", 0, 0, 0.25], ["S", "8j", 0.1927, 0.1047, 0]], "relaxed_in": "r²SCAN", "starting_structure": "a calculated one, made by putting other elements into a structure from the Materials Project or the Crystallography Open Database and relaxing it with the learned potential PET-OMat"}, "ground_state": {"method": "r²SCAN", "program": "dft", "energy_above_hull_meV_per_atom": 0, "magnetic_order": "none"}, "notes_on_the_results": {"notes": ["Without the coupling, neither edge is a threefold level that lies clear of the other bands, so no split-off energy is given."]}, "run_times": {"this_property": ["r²SCAN+SOC single point with band energies (10 atoms, 48 k-points, with a search for the band edges over many further k-points): 17 s on 16 vCPUs (Intel Xeon)."]}}